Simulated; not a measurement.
{"formula": "CsMn2PuBr8", "space_group": "R-3", "property": "band gap", "method": {"name": "HSE06, without phonons or spin–orbit coupling", "program": "dft", "known_error": "We have no test on such magnets, and in our tests on four magnetic dioxides of actinides HSE06 missed the measured gap by 0.3 eV on average."}, "notes": ["Whether the gap is direct is judged in the zone of the magnetic cell, which is twice as large as the crystal's primitive cell and folds its bands.", "Excitations within a partly filled d shell can absorb light far below this gap.", "Spin–orbit coupling, which is left out, splits a partly filled f shell, and may change this gap markedly.", "The remaining notes are on the crystal's structure and ground state.", "A partly filled 5f shell has several states in r²SCAN, and a calculation can end in one that is up to 0.1 eV per atom above the lowest, with another gap and another ranking of the magnetic orders.", "r²SCAN puts the filled 5f levels of plutonium too high and the empty ones too low, so the real gap may be much wider than r²SCAN's, as it was by 1.5 to 2 eV in our tests of three dioxides.", "r²SCAN+U+rVV10 can choose the wrong magnetic order, or give one to a crystal that really has none."], "caution": "The crystal's structure or ground state is in some doubt; see the notes after the results.", "structure": {"cell": {"a": 6.881, "c": 29.587}, "sites": [["Cs", "3a", 0, 0, 0], ["Mn", "6c", 0, 0, 0.2529], ["Pu", "3b", 0, 0, 0.5], ["Br", "6c", 0, 0, 0.3348], ["Br", "18f", 0.0177, 0.3548, 0.777]], "relaxed_in": "r²SCAN+U+rVV10 (U = 1.7 eV on Mn)", "starting_structure": "a calculated one from the Alexandria database"}, "values": {"band_gap_eV": 3.13, "gap_type": "indirect", "least_direct_gap_eV": 3.17, "band_gap_with_spin_orbit_eV": null, "sizes_of_the_largest_moments_within_atomic_spheres_μB": {"Pu": 4.81, "Mn": 4.37}}, "ground_state": {"method": "r²SCAN+U+rVV10", "program": "dft", "energy_above_hull_meV_per_atom": 85, "band_gap_eV": 1.1, "band_gap_with_spin_orbit_eV": 0.95, "magnetic_order": "antiferromagnetic"}, "notes_on_the_results": {"notes": ["HSE06 with spin–orbit coupling isn't set up here for magnets. The change that the coupling makes in r²SCAN+U+rVV10 would leave a gap of 2.98 eV, but what it does to this partly filled shell there needn't hold in HSE06.", "The remaining notes are on the crystal's structure and ground state.", "The crystal's relaxation moved far from the starting structure.", "The ground state's moments on plutonium are the spins alone, without the orbital moments that spin–orbit coupling brings. The real moments on plutonium, and their order, may be quite different, or they may vanish.", "In its magnetic order, a distortion strains the crystal by up to 0.3%, which is averaged out in the structure that is given."]}, "run_times": {"this_property": ["HSE06 single point with band energies, 2 runs (24 atoms, 12 k-points, bands at 6 k-points, spin-polarised): 29 to 55 min each on 32 vCPUs (Intel Xeon).", "PBEsol+U single point, 2 runs (24 atoms, 4 k-points, spin-polarised): 39 to 74 s each on 4 vCPUs (Intel Xeon).", "PBEsol+U search for the lowest filling of the orbitals (24 atoms, 4 k-points, spin-polarised, light settings): 5.2 min on 4 vCPUs (Intel Xeon).", "Together these used 45 vCPU-hours."]}}